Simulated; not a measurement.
{"step": "SiCl3* → SiCl2* + Cl*", "face": "NiSi₂(111)", "about": "Part of a network of reactions for the thermal atomic layer deposition of NiSi2 on itself. The slab was cut from the crystal at rev-vdW-DF2's lattice (a = 5.437 Å), and is 10.9 Å thick, with its lowest 50% of atoms held and Si outermost. In rev-vdW-DF2 it had the lowest surface energy of 18 endings of 9 low-index faces that aren't polar, each in its smallest cell, at chemical potentials midway between those of the film's equilibria with its two neighbouring solids. In rev-vdW-DF2's tests of this slab with Cl, CO and an adatom, a finer k-mesh than the energies' moved an energy of adsorption by up to 0.02 eV (2.5%), a wider cell (where the site was the same) by 0.009 eV (1.1%), and more held layers by 0.01 eV (1.2%), where the percentages are of those energies' mean size.", "method": "Plane-wave PAW DFT in our DFT code. rev-vdW-DF2 made the structures and vibrations, from starts that learned potentials proposed, and r²SCAN+rVV10, optB88-vdW and RPBE are single points on those structures. optB88-vdW is close kin to rev-vdW-DF2, so their agreement shows little, and RPBE has no dispersion, so it binds large fragments too weakly. A star marks what is adsorbed. Each fragment is alone in its cell on a clean face, where a film that grows is crowded and rough. Energies are electronic, with no zero-point energy unless they say so. The slab is Ni36Si72, with its lowest 54 atoms held, in a cell of 1.15 nm² by 27.5 Å, with a dipole correction. Its k-mesh is 2×2 shifted for structures and 3×3 shifted for energies, which are extrapolated from a Gaussian smearing of 0.2 eV. Each energy had a search for lower electronic states. rev-vdW-DF2's also tested for a magnet, and the other methods have spin only where it found one. Wavenumbers are with the slab held still, so by the reduced mass the stretch of a bond to one of its atoms is too low, by up to about half where that atom is much the lighter. Reactants and products are each at their lowest found, and apart, from runs that aren't among those timed here. Atoms count as bonded within 1.22 times the sum of their covalent radii plus 0.1 Å, and hollows of different stacking aren't told apart.", "search": "The learned potential PET-MAD began 18 scans and 40 guesses with the bonds half made, and refined the lowest, which it also tried at 24 other places. Another learned potential climbed from 32 copies of the lowest tops. DFT tried 3 of the lowest paths, and a lower one may exist. Moves between sites and conformers are taken to be faster than the step. One calculator jumped between all these structures, which is the likely cause of any warning on its trajectory's energy.", "known_errors": ["Against 15 barriers of small molecules on Ru, Rh, Ir and NiAl, derived from measurements (three are those of functionals that match molecular beams, one of them RPBE), the mean absolute error was 0.41 eV (46% of the mean size) in rev-vdW-DF2, 0.50 (55%) in r²SCAN+rVV10, 0.35 (39%) in optB88-vdW and 0.16 (18%) in RPBE. On average rev-vdW-DF2 put the 7 from the gas 0.56 eV (77%) too low, the 5 splittings on the surface 0.29 eV (31%) too low and the 3 recombinations 0.28 eV (22%) too high. In rev-vdW-DF2, 29 differences between them of over 0.2 eV (0.87 on average) were 58% off, and 86% had the right sign. So rev-vdW-DF2 missed our pass mark (0.2 eV and 25%, with differences under 50% off and 85% right in sign). RPBE met it. Trends between faces are barely tested. No measured case had a halogen, a precursor or a large ligand, or was on Mo or a silicide.", "A random 162 steps were searched again on PET-MAD alone, about three times as hard and from another seed. In rev-vdW-DF2 its top was over 0.1 eV lower (about 14% of a typical barrier) in 24, and that much higher in 11. Only 10 of the lower ones were converged saddles that lead to the products, and those were at most 0.5 eV lower.", "As a test of the program alone, VASP made r²SCAN+rVV10 single points on the same structures for 1099 steps of smaller fragments without spin. Its barriers differed from our DFT code's by a mean 0.004 eV (0.6% of their mean size), and by at most 0.03."], "outcome": "The top is a saddle that was converged on DFT's forces, with a negative curvature along its mode. DFT relaxations from its two sides gave the structures before and after it. Those could stop at 0.05 eV/Å, so either may be a shelf and no true minimum.", "top_above_the_reactants_eV": {"rev-vdW-DF2": 0.85, "r²SCAN+rVV10": 1.01, "optB88-vdW": 0.93, "RPBE": 1.05, "range": "0.20 eV, 21% of their mean size (0.16 eV without RPBE)"}, "reaction_energy_eV": {"rev-vdW-DF2": 0.07, "r²SCAN+rVV10": 0.15, "optB88-vdW": 0.09, "RPBE": 0.03, "range": "0.12 eV, of values near zero (0.08 eV without RPBE)", "signs": "too near zero to tell"}, "rates": {"about": "By transition-state theory, at kT/h over the highest in free energy of the top and the two sides, with no tunnelling, diffusion or count of equivalent paths. Where two fragments meet, a constant is per site, and is to be multiplied by both coverages. The adsorbate's atoms vibrate harmonically on a rigid slab, with imaginary modes and those under 50 cm⁻¹ raised to that, which understates the entropy of what is loosely bound.", "°C": [200, 300, 400], "forward": {"rev-vdW-DF2_zero_point_change_to_the_top_eV": -0.03, "rev-vdW-DF2_prefactor_over_the_top_at_300_°C_per_s": "2.4e+12", "log10_rate_constant_per_s": {"rev-vdW-DF2": [3.6, 5.1, 6.2], "r²SCAN+rVV10": [1.8, 3.7, 5.0], "optB88-vdW": [2.7, 4.4, 5.6], "RPBE": [1.4, 3.3, 4.7], "range": [2.2, 1.8, 1.5], "range_without_RPBE": [1.8, 1.4, 1.2]}}, "backward": {"rev-vdW-DF2_zero_point_change_to_the_top_eV": -0.01, "rev-vdW-DF2_prefactor_over_the_top_at_300_°C_per_s": "1.2e+12", "log10_rate_constant_per_s": {"rev-vdW-DF2": [3.9, 5.3, 6.3], "r²SCAN+rVV10": [3.0, 4.6, 5.7], "optB88-vdW": [3.2, 4.7, 5.8], "RPBE": [1.3, 3.1, 4.5], "range": [2.6, 2.2, 1.8], "range_without_RPBE": [0.9, 0.7, 0.6]}}}, "in_rev-vdW-DF2": {"apart": {"SiCl3*": "Si to 1 Si", "Cl*": "Cl to 1 Si", "SiCl2*": "Si to 2 Si"}, "along_the_path": {"before": {"eV_against_the_top_on_the_structures_mesh": -0.29, "parting_Si2–Cl4_Å": 2.1, "bonded": "Si to 1 Ni"}, "top": {"eV_against_the_top_on_the_structures_mesh": 0.0, "parting_Si2–Cl4_Å": 2.32, "bonded": "Si to 1 Ni and 1 Si; Cl to 1 Si"}, "after": {"eV_against_the_top_on_the_structures_mesh": -0.36, "parting_Si2–Cl4_Å": 3.5, "bonded": "Si to 1 Ni and 1 Si; Cl to 1 Si"}}, "at_the_top": {"bonds_to_the_slab_Å": {"Si2–Ni(s)": [2.34], "Si2–Si(s)": [2.48], "Cl4–Si(s)": [2.48]}, "own_bonds_Å": {"Cl1–Si2": 2.1, "Si2–Cl3": 2.08, "Si2–Cl4": 2.32}, "bader_charge_e": -0.31, "bader_charges_e": {"Cl1": -0.72, "Si2": 1.77, "Cl3": -0.72, "Cl4": -0.64}, "work_function_eV": {"clean": 4.74, "with_it": 5.1}, "d_band_centre_of_the_bonded_atoms_when_clean_eV": -2.67, "largest_move_of_a_slab_atom_Å": 0.17, "wavenumbers_cm-1": "79i 50 60 78 110 119 143 174 233 276 458 512", "structure_Å": "Cl1 0.00 0.00 2.75; Si2 -1.62 -0.85 1.71; Cl3 -2.38 -2.34 2.94; Cl4 -3.00 0.91 2.34; Ni(s) -2.18 -0.77 -0.56; Si(s) -0.18 -2.00 0.06; Si(s) -2.27 1.48 0.04"}}, "run_times": ["a search for a fragment's poses with the learned potential PET-MAD (112 atoms): 646 s on 16 vCPUs (AMD EPYC).", "a search for a step's saddles with the learned potential PET-MAD (112 atoms): 1,723 s on 16 vCPUs (AMD EPYC).", "rev-vdW-DF2 search for a saddle and its ends in our DFT code, with the learned potential PET-MAD choosing the steps (112 atoms): 658 s on 16 vCPUs (AMD EPYC).", "rev-vdW-DF2 relaxation of a slab in our DFT code (108 atoms): 33 s on 16 vCPUs (AMD EPYC).", "rev-vdW-DF2 single point on a slab in our DFT code, with a search for lower electronic states, 3 runs (108 to 112 atoms): 26 to 389 s each on 16 vCPUs (AMD EPYC).", "r²SCAN+rVV10 single point on a slab in our DFT code, with a search for lower electronic states, 2 runs (108 to 112 atoms): 128 to 212 s each on 16 vCPUs (AMD EPYC).", "optB88-vdW single point on a slab in our DFT code, with a search for lower electronic states, 2 runs (108 to 112 atoms): 47 to 81 s each on 16 vCPUs (AMD EPYC).", "RPBE single point on a slab in our DFT code, with a search for lower electronic states, 2 runs (108 to 112 atoms): 45 to 59 s each on 16 vCPUs (AMD EPYC).", "searches for saddles and their ends with a learned potential, and not DFT (112 atoms): 14 s on one shared H100.", "rev-vdW-DF2 force constants of an adsorbate by finite differences in our DFT code (112 atoms): 443 s on 16 vCPUs (AMD EPYC)."]}